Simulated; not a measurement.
{"material": "amorphous Si₆₄Al₂₅P₁₁ oxide", "nominal_atomic_percent": {"Al": 8.53, "O": 65.87, "P": 3.75, "Si": 21.84}, "how_its_cells_were_made": "The learned potential PET-MAD-S 1.6 cooled 6 melts of about 98 atoms (starting temperature 4000 to 4400 K) at 88 to 96 K/ps, with its pressure corrected to DFT's, to 45% of their starting temperature, and then to 300 K in a few ps. VASP, in r²SCAN+rVV10 without spin, then relaxed each glass's atoms and volume at 0 K. Springs kept the hot anions from pairing. So fast a quench leaves more disorder than a real glass has, and the composition may really crystallise or unmix.", "cell": "Number 3 of 6. One cell's values scatter about the glass's.", "atoms_in_the_cell": {"Al": 8, "O": 64, "P": 4, "Si": 21}, "structure": {"method": "A learned potential's quench, last relaxed in r²SCAN+rVV10 by our DFT code.", "cubic_cell_side_angstrom": 11.091, "positions_angstrom": {"Al": [[4.11, 0.35, 1.64], [10.76, 0.65, 9.09], [8.3, 6.87, 9.66], [7.91, 1.79, 7.11], [0.92, 5.28, 0.78], [2.3, 2.01, 2.85], [9.25, 10.47, 0.96], [4.05, 3.29, 0.32]], "O": [[10.29, 4.68, 0.94], [5.5, 6.28, 5.18], [3.93, 5.0, 0.76], [6.3, 8.24, 3.56], [4.72, 10.0, 2.45], [2.27, 4.31, 6.33], [9.79, 1.04, 4.75], [3.94, 7.38, 10.24], [6.97, 4.24, 4.38], [2.11, 5.84, 2.39], [8.69, 6.53, 1.52], [0.55, 2.08, 2.91], [0.09, 6.91, 1.73], [2.84, 9.82, 7.23], [9.08, 1.53, 8.55], [2.49, 0.18, 2.41], [6.97, 0.33, 9.63], [9.55, 7.75, 10.55], [9.66, 7.21, 5.67], [3.49, 2.12, 6.99], [4.79, 0.12, 6.07], [9.2, 9.62, 4.77], [0.37, 10.5, 8.17], [0.72, 1.72, 9.85], [4.81, 0.28, 0.12], [6.61, 7.07, 9.72], [7.3, 7.89, 6.03], [8.2, 0.2, 6.44], [1.47, 3.68, 0.4], [8.72, 7.13, 7.97], [4.6, 4.84, 3.21], [8.51, 5.26, 10.4], [9.56, 0.05, 10.44], [1.5, 6.38, 10.69], [5.44, 9.36, 9.56], [4.18, 7.3, 2.4], [7.97, 5.48, 6.28], [5.91, 8.23, 0.81], [1.12, 4.02, 8.76], [7.56, 10.63, 1.35], [1.74, 8.44, 9.12], [2.77, 2.49, 4.42], [4.76, 8.66, 5.74], [2.78, 10.04, 4.7], [6.93, 1.97, 2.21], [8.23, 2.24, 11.02], [5.77, 3.15, 0.1], [1.83, 8.62, 2.69], [9.93, 9.1, 1.65], [2.65, 6.12, 8.29], [9.46, 0.71, 2.26], [7.52, 0.29, 4.07], [8.43, 3.1, 6.11], [0.8, 6.92, 4.44], [9.47, 4.63, 4.35], [7.84, 4.24, 1.49], [4.73, 3.82, 5.6], [3.68, 2.15, 1.72], [0.38, 5.85, 6.94], [3.24, 2.82, 9.94], [0.74, 8.43, 6.61], [0.4, 10.61, 3.6], [4.53, 0.49, 8.66], [6.23, 1.98, 7.35]], "P": [[8.72, 10.97, 5.05], [8.42, 6.96, 6.51], [8.32, 4.31, 5.19], [8.87, 5.15, 0.79]], "Si": [[0.19, 7.09, 5.94], [2.47, 7.06, 9.62], [8.32, 1.07, 9.94], [4.81, 1.24, 7.27], [7.09, 2.91, 0.88], [5.44, 4.8, 4.58], [3.26, 3.16, 5.79], [9.84, 7.65, 1.04], [1.65, 3.04, 9.99], [3.8, 5.75, 2.13], [10.7, 0.91, 3.4], [3.79, 9.95, 5.95], [1.21, 7.16, 2.91], [5.45, 7.96, 10.35], [5.93, 7.81, 5.07], [5.29, 8.51, 2.28], [1.41, 9.32, 7.81], [1.63, 5.04, 7.63], [5.4, 10.94, 9.81], [7.73, 0.62, 2.51], [1.9, 10.09, 3.37]]}}, "density": {"method": "The volume that VASP's r²SCAN+rVV10 gave after the learned potential's quench.", "known_error": "It was 4% from the measured density (root mean square) in 45 oxide glasses and dense films.", "g_per_cm3": 2.38}, "thermal_conductivity": {"method": "Calculated by the harmonic theory of Allen and Feldman, in r²SCAN+rVV10 without spin, by our plane-wave PAW DFT code. That relaxed the cell's atoms again at its volume, to 0.003 eV/Å, and found its force constants by perturbation theory, at 500 eV and Γ. They were interpolated to 4×4×4 wavevectors, with the long-ranged forces of the Born charges. A mode's diffusivity sums its couplings to the others by the heat flux, and we gave that sum's delta function a Gaussian's standard deviation of 1.5 meV, which is four spacings of the lower half of the modes. The modes have Bose–Einstein statistics, and the structure is frozen at every temperature. Anharmonicity, the long free paths of sound waves, any electrons' heat and a film's interfaces are left out.", "known_error": "It usually reads low, and it failed its check on films. For about 55 bulk oxide glasses at room temperature, it gave a median 0.8 of the measured value, and 0.65 to 1.1 for eight in ten. About a quarter of those were measured as diffusivities, which we multiplied by our own heat capacities. For 19 oxide and nitride films the median was 0.8 too, but that range was 0.5 to 1.6, and it predicted the changes between one laboratory's films no better than assuming none. In–Zn and In–Ga–Zn oxides read 0.45 to 0.75, and no oxide of Hf or Zr could be checked. Other temperatures are nearly unchecked, and the cold values can be much lower still, as Si₃N₄'s was at 100 K.", "at_300_k_w_per_m_k": 0.884, "along_x_y_and_z_at_300_k_w_per_m_k": [0.899, 0.914, 0.84], "by_temperature_w_per_m_k": {"100 K": 0.434, "150 K": 0.606, "200 K": 0.728, "250 K": 0.817, "300 K": 0.884, "400 K": 0.977, "500 K": 1.04, "600 K": 1.07}}, "dielectric_response": {"method": "Perturbation theory in r²SCAN+rVV10 by our DFT code, on a shifted 2×2×2 mesh, with the ions' part from the harmonic modes at Γ. One soft mode can dominate that part in a cell.", "known_error": "These weren't themselves checked against measurements. In 356 oxide cells both constants were a median 2% above those of a method in VASP, whose static constant erred by about 25% against measured oxides. That one was 1.6 to 1.8 times too high for five of nine films with much La or Zr, and only 0.4 to 0.6 of the four highest measured constants, those of Nb₂O₅, SrTa₂O₆, LaLuO₃ and a bismuth borate.", "electronic_dielectric_constant": 2.26, "static_dielectric_constant": 4.38, "mean_born_charges_e": {"Al": 2.73, "O": -1.61, "P": 3.4, "Si": 3.22}}, "run_times": ["r²SCAN+rVV10 relaxation, perturbation theory with a field and Allen–Feldman sums in our DFT code (97 atoms): 416 s on 16 vCPUs (AMD EPYC)."]}